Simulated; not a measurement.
{"formula": "Ca2VO4", "space_group": "Pbam", "property": "effective masses", "method": {"name": "r²SCAN+U without spin–orbit coupling or phonons, as the bare bands' conductivity masses, averaged over each edge's carriers at 300 K", "program": "The DFT code and BoltzTraP2 26.3.1", "known_error": "We have no test on magnets or on bands as narrow as its electrons', whose masses depend strongly on the functional and the U, and whose real carriers often hop as small polarons."}, "notes": ["A carrier's mass is the harmonic mean over directions.", "The distance to the next band is the least at one k-point, among the states within 0.1 eV of the edge.", "A density-of-states mass is that of one band with both spins which would hold as many carriers.", "The moments are held in their order, which a real crystal may have lost at 300 K. Another order, even of nearly the same energy, can halve or double a heavy mass.", "Values are capped at 50 mₑ. A heavier mass is only rough, and the interpolation's noise can make it far too light.", "These masses can depend strongly on the U, and with the same U two codes differed by a quarter in one of our tests. Real carriers in such a crystal may hop as small polarons, which are left out.", "Coordinates of k are in the reciprocal axes of the conventional cell.", "The remaining notes are on the crystal's structure and ground state.", "r²SCAN+U can choose the wrong magnetic order, or give one to a crystal that really has none.", "A U can give moments to a compound with one d electron that really has none, as it does the metal SrVO₃, and VO₂, whose ions really pair."], "caution": "Some of these results are doubtful; see the notes after them.", "structure": {"cell": {"a": 5.656, "b": 9.23, "c": 3.188}, "sites": [["Ca", "4g", 0.0807, 0.3203, 0], ["V", "2b", 0, 0, 0.5], ["O", "4g", 0.2173, 0.0499, 0], ["O", "4h", 0.1223, 0.8149, 0.5]], "relaxed_in": "r²SCAN+U (U = 1 eV on V)", "starting_structure": "a calculated one from the Open Quantum Materials Database"}, "values": {"electron_mass_mₑ": 9.4, "electron_masses_by_direction_mₑ": {"along c": 3.9, "along b": 22, "along a": "over 50"}, "electron_density_of_states_mass_mₑ": 9.7, "effective_density_of_conduction_states_at_300_K_per_cm3": 7.6e+20, "conduction_bottom_at": "zone-boundary point k = (0, 0, 0.5)", "distance_to_the_next_conduction_band_of_its_spin_eV": 0.0, "distance_to_the_conduction_bottom_of_the_other_spin_eV": 0.67, "hole_mass_mₑ": 2.7, "hole_masses_by_direction_mₑ": {"along c": 1.1, "along a": 4.7, "along b": "over 50"}, "hole_density_of_states_mass_mₑ": 6.9, "effective_density_of_valence_states_at_300_K_per_cm3": 4.6e+20, "valence_top_at": "near k = (0.47, 0.04, 0.22)", "distance_to_the_next_valence_band_of_its_spin_eV": 0.0, "distance_to_the_valence_top_of_the_other_spin_eV": 1.15}, "ground_state": {"method": "r²SCAN+U", "program": "dft", "energy_above_hull_meV_per_atom": 22, "magnetic_order": "ferromagnetic", "kind_of_order_is_decided_in_this_method": false}, "notes_on_the_results": {"notes": ["Electrons, whose edge lies at the zone-boundary point k = (0, 0, 0.5): 3.85 mₑ along c, 22.4 along b and 62 along a, with a harmonic mean of 9.36. Their density-of-states mass, that of one band with both spins which would hold as many carriers as all their valleys do, is 9.71 mₑ. At the edge's own wavevector, the next band of its spin lies 0.05 eV higher. Among the states within 0.1 eV of the edge, that vertical distance falls to zero. The other spin's edge lies about 0.67 eV higher.", "Holes, whose edge lies at a point near k = (0.47, 0.04, 0.22): 1.12 mₑ along c, 4.73 along a and 180 along b, with a harmonic mean of 2.71. Their density-of-states mass, that of one band with both spins which would hold as many carriers as all their valleys do, is 6.94 mₑ. At the edge's own wavevector, the next band of its spin lies 0.01 eV lower. Among the states within 0.1 eV of the edge, that vertical distance falls to zero. The other spin's edge lies about 1.15 eV lower.", "The gap of these bands, 1.57 eV, is well under HSE06's, 3.15, but HSE06 can overstate the gaps of such compounds, so either may be the nearer.", "The remaining notes are on the crystal's structure and ground state.", "Another structure of this formula, one built by analogy with a form of Ca₂MnO₄, in space group I4_1/acd, lies 12 meV per atom below the crystal.", "The magnetic order is undecided, since the lowest states are too close to rank with confidence."]}, "run_times": {"this_property": ["r²SCAN+U single point with band energies, 6 runs (14 atoms, 240 k-points, spin-polarised): from 19 s (bands at 72 k-points) to 41 s (bands at 320 k-points) on 16 vCPUs, summing to 2.8 min.", "BoltzTraP2, band interpolation and Boltzmann transport (14 atoms, 6 bands, 395 irreducible k-points): 6 s on 4 vCPUs (AMD EPYC).", "Together these used 45 vCPU-minutes."]}}